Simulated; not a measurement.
{"formula": "SrGa12O19", "space_group": "P6_3/mmc", "property": "Seebeck coefficient against doping and temperature", "of": {"carriers": "electrons"}, "method": {"name": "Boltzmann equation at a constant relaxation time, on HSE06's bands without spin–orbit coupling, as our own script fitted them to its levels and r²SCAN's", "program": "The DFT code and BoltzTraP2 26.3.1", "known_error": "In our only tests with gaps over 1 eV in r²SCAN, on three oxides and TiCoSb, whose gaps reach 2.2 eV, it fell short of all 14 measured coefficients, typically by a third. Those tests were with spin–orbit coupling. Our checks add no k-points between the lines that a note describes, so a value can occasionally be off by several times what they show, above all where many bands cross near an edge, as in a supercell."}, "notes": ["Each mass is that of one parabolic band with as many electrons and the same conductivity or Seebeck coefficient.", "The values without an axis are for grains of all orientations side by side.", "While one sign of carrier conducts, the coefficient depends on how the relaxation time changes with energy, and not on its length. The second set of values has scattering in proportion to the density of states, which in doped crystals missed measurements by more, nearly always falling short, and sometimes had the wrong sign.", "The highest power factor is sought among the dopings of 10¹⁷ to 10²¹ per cm³ that give the coefficient the carriers' own sign, and leave the Fermi level within 0.5 eV of the gap.", "Doping only moves the Fermi level in the static crystal's bands, which is crude at 10²¹ per cm³. Phonon drag and polarons are left out, and whether the crystal can be so doped or so heated isn't calculated.", "The remaining notes are on the crystal's structure and ground state.", "The gap in r²SCAN is typically 20 to 30% too narrow, by our tests."], "caution": "Some of these results are doubtful; see the notes after them.", "values": {"net_doping_per_cm3": [1e+18, 1e+19, 1e+20, 1e+21], "seebeck_coefficient_microvolt_per_K": {"300 K": [-334, -152, -42, null], "600 K": [-424, -232, -80, null], "900 K": [-477, -282, -112, null]}, "seebeck_coefficient_with_scattering_by_density_of_states_microvolt_per_K": {"300 K": [-289, -114, -23, null], "600 K": [-376, -186, -47, null], "900 K": [-426, -233, -70, null]}, "seebeck_coefficient_by_axis_microvolt_per_K": {"a": {"300 K": [-334, -152, -43, null], "600 K": [-425, -234, -83, null], "900 K": [-481, -286, -118, null]}, "c": {"300 K": [-333, -151, null, null], "600 K": [-421, null, null, null], "900 K": [null, null, null, null]}}, "conductivity_over_relaxation_time_1e18_per_ohm_m_s": {"300 K": [0.096, 0.95, 8.7, null], "600 K": [0.093, 0.92, 8.5, null], "900 K": [0.089, 0.89, 8.2, null]}, "conductivity_over_relaxation_time_by_axis_1e18_per_ohm_m_s": {"a": {"300 K": [0.1, 0.98, 9.2, null], "600 K": [0.097, 0.96, 9.1, null], "900 K": [0.094, 0.94, 8.9, null]}, "c": {"300 K": [0.089, 0.87, null, null], "600 K": [0.085, null, null, null], "900 K": [null, null, null, null]}}, "fermi_level_above_the_conduction_band_bottom_eV": {"300 K": [-0.03, 0.05, 0.25, null], "600 K": [-0.12, 0.01, 0.24, null], "900 K": [-0.24, -0.05, 0.23, null]}, "conductivity_mass_in_electron_masses": {"300 K": [0.29, 0.3, 0.33, null], "600 K": [0.3, 0.31, 0.33, null], "900 K": [0.32, 0.32, 0.34, null]}, "seebeck_mass_in_electron_masses": {"300 K": [0.29, 0.29, 0.3, null], "600 K": [0.29, 0.29, 0.3, null], "900 K": [0.29, 0.29, 0.3, null]}, "highest_power_factor_over_relaxation_time_1e10_W_per_m_K2_s": {"300 K": null, "600 K": 6.2, "900 K": 11}, "doping_at_that_power_factor_per_cm3": {"300 K": null, "600 K": 4e+19, "900 K": 6e+19}, "seebeck_coefficient_at_that_power_factor_microvolt_per_K": {"300 K": null, "600 K": -134, "900 K": -144}, "gap_of_these_bands_eV": 3.99}, "structure": {"cell": {"a": 5.799, "c": 22.778}, "sites": [["Sr", "2c", "1/3", "2/3", 0.25], ["Ga", "2a", 0, 0, 0], ["Ga", "2b", 0, 0, 0.25], ["Ga", "4f", "1/3", "2/3", 0.5273], ["Ga", "4f", "1/3", "2/3", 0.69], ["Ga", "12k", 0.1681, 0.3362, 0.1095], ["O", "4e", 0, 0, 0.1501], ["O", "4f", "1/3", "2/3", 0.0553], ["O", "6h", 0.8177, 0.6354, 0.25], ["O", "12k", 0.1554, 0.3108, 0.5526], ["O", "12k", 0.4955, 0.991, 0.1502]], "relaxed_in": "r²SCAN", "starting_structure": "a calculated one from the Materials Cloud three-dimensional crystals database, as copied in the data set Massive Atomic Diversity"}, "ground_state": {"method": "r²SCAN", "program": "dft", "energy_above_hull_meV_per_atom": 0, "magnetic_order": "none"}, "notes_on_the_results": {"notes": ["The bands are r²SCAN's, corrected by a fit to HSE06's own levels at 33 k-points. Near the edges the fit misses a point that is left out of it by about 2 meV, on average.", "The bands have a gap of 3.99 eV, against a gap of 2.90 eV in r²SCAN.", "These bands leave out spin–orbit coupling, which in so large a cell could need more than the 108 GiB of memory that we gave a run. It would change the coefficient wherever it splits or moves a band's edge. In the DFT code's r²SCAN, the bands have a gap of 2.90 eV with it, and a gap of 2.90 eV without.", "The sums count the calculated bands' states within 1.2 eV of the band edges, with BoltzTraP2's limit on the Fermi function's argument (fd._FD_XMAX) set to 60. For the second set, our script finds the mean squared velocity at each energy in bins of 0.005 meV, on up to eight randomly shifted k-meshes.", "BoltzTraP2 interpolated the bands from 117 k-points that symmetry leaves distinct, and misses further points near the edges by about 3 meV. The crystal's lattice planes lie up to 22.8 Å apart, so each k-point near a band edge was put on a line of 16 across the zone, at right angles to those planes. As a check, the sums were repeated with lines of half as many, and with a Fourier series that is smoother from one line to the next, each time with other random shifts. That changes the given tables of Seebeck coefficients and conductivities by 5% or less, with a coefficient's size taken as at least 86 μV/K and at most 500. Any that it changes by over 5%, or doesn't give, is null, as is an axis's coefficient wherever its conductivity is. So is any mass or power factor that rests on one, or itself changes by over 10%, or whose best doping isn't settled.", "A Seebeck coefficient is also null where the Fermi level would lie over 0.5 eV beyond the gap, which wasn't calculated."]}, "run_times": {"this_property": ["r²SCAN single point with band energies, 4 runs (64 atoms, 16 k-points): from 11 s (bands at 3 k-points) to 28 s (bands at 28 k-points) on 16 vCPUs (AMD EPYC), summing to 78 s.", "Gaussian-process model of a hybrid's correction to the bands, 3 runs: 1 to 2 s each on 4 vCPUs (AMD EPYC), summing to 4 s.", "HSE06 single point with band energies, 5 runs (64 atoms, 9 k-points, bands at 6 k-points, light settings): 36 to 51 s each on 32 vCPUs (AMD EPYC), summing to 3.9 min.", "r²SCAN single point with band energies, 2 runs (64 atoms, 16 k-points): 90 s (bands at 44 k-points) and 2.4 min (bands at 45 k-points) on 16 vCPUs (Intel Xeon).", "BoltzTraP2, band interpolation and Boltzmann transport, 3 runs (64 atoms, 38 bands): from 26 s (65 irreducible k-points) to 83 s (117 irreducible k-points) on 4 vCPUs (AMD EPYC), summing to 2.5 min.", "Together these used 3.6 vCPU-hours."]}}